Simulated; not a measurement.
{"series": "Capture at the levels of B_Si–B_Si in β-Si₃N₄", "what_changes": "the charge", "about": "These values are gathered from the members' own records, and the series may have further members that aren't given here. A pair of members is compared in the methods that have both. The methods disagree on it if two put it in opposite orders, each by more than any stated margin, and it's otherwise too close to tell if one is within that margin. Signs are counted likewise. A percentage is null where the mean size is within the margin. Agreement between methods doesn't show that they're right.", "quantities": [{"quantity": "the level above the valence band, in eV", "methods_and_checks": ["DFT, in supercells of 120 to 224 sites, with the screened hybrid HSE06, r²SCAN with 1/ε∞ of exact exchange (DD-r²SCAN), the middle-range hybrid HISS and plain r²SCAN. Each has its own band edges and its own curves, along the line between the two charges' minima. A small v is a vacancy. HSE06's levels passed their lab check, missing 55 measured ones, mostly in Si, Ge and GaN, by 0.13 eV on average (10% of the gap), while HISS's and r²SCAN's failed it. HSE06's differences within a host missed by 0.14 eV, nearly their own mean size, its only three in oxides were about 0.4 eV too shallow, and no gate oxide or silicon nitride was checked."], "members": [{"member": "(+1/0)", "HSE06": 0.53, "DD-r²SCAN": 1.12, "HISS": 0.97, "r²SCAN": 0.05}, {"member": "(0/-1)", "note": "Its own record has further notes.", "HSE06": 1.61, "HISS": 2.17, "r²SCAN": 0.72}, {"member": "(-1/-2)", "note": "Its own record has further notes.", "HSE06": 1.95, "DD-r²SCAN": 2.59, "HISS": 2.5, "r²SCAN": 1.4}]}, {"quantity": "the mean of the two charges' relaxation energies, in eV", "methods_and_checks": ["DFT, in supercells of 120 to 224 sites, with the screened hybrid HSE06, r²SCAN with 1/ε∞ of exact exchange (DD-r²SCAN), the middle-range hybrid HISS and plain r²SCAN. Each has its own band edges and its own curves, along the line between the two charges' minima. A small v is a vacancy. These missed their lab check: 20 in HSE06, mostly in GaN, were too large by 0.17 eV on average (53% of their mean), as an offset and not a factor, though changes within a host were good to 28%."], "members": [{"member": "(+1/0)", "note": "HSE06's and r²SCAN's rest on an extended curve.", "HSE06": 0.82, "DD-r²SCAN": 0.93, "HISS": 0.97}, {"member": "(0/-1)", "note": "Its own record has further notes.", "HSE06": 3.0, "DD-r²SCAN": 3.26, "HISS": 3.5}, {"member": "(-1/-2)", "note": "Its own record has further notes. r²SCAN's rests on an extended curve.", "HSE06": 0.98, "DD-r²SCAN": 1.1, "HISS": 1.13, "r²SCAN": 0.87}]}, {"quantity": "the classical barrier to capturing a hole, in eV, where the level is in the gap and the curves give one under 2.5", "methods_and_checks": ["DFT, in supercells of 120 to 224 sites, with the screened hybrid HSE06, r²SCAN with 1/ε∞ of exact exchange (DD-r²SCAN), the middle-range hybrid HISS and plain r²SCAN. Each has its own band edges and its own curves, along the line between the two charges' minima. A small v is a vacancy. These missed their lab check: half of 16 in HSE06 were 0.12 to 2.3 eV where the measured activation energy is under 0.09, so a high one doesn't show that the real capture is slow."], "members": [{"member": "(+1/0)", "note": "HSE06's, DD-r²SCAN's and r²SCAN's rest on an extended curve.", "HSE06": 0.02, "DD-r²SCAN": 0.02, "HISS": 0.0}, {"member": "(0/-1)", "note": "Its own record has further notes. HISS's rests on an extended curve."}, {"member": "(-1/-2)", "note": "Its own record has further notes. HSE06's, DD-r²SCAN's, HISS's and r²SCAN's rest on an extended curve."}]}]}